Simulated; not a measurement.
{"property": "adsorption energy", "adsorbate": "Et2S", "adsorbate_name": "diethyl sulfide", "adsorbate_formula": "C4H10S", "surface": "bare Cu(111)", "definition": "The energy of the slab with one adsorbate, less those of the relaxed clean slab and the free adsorbate, so that a negative one means binding. It has no zero-point, thermal or spin–orbit term.", "method": "Plane-wave PAW DFT, with a dipole correction and Gaussian smearing of 0.2 eV, extrapolated to none. r²SCAN+rVV10 relaxed the slabs at a cutoff of 570 eV with a shifted 2×2 mesh, and their energies are single points with a shifted 4×4 mesh. rev-vdW-DF2 and vdW-DF2 each relaxed the lowest structure and its references again, with no search of its own (so a looser form may be lower in it) and with the slab scaled to its own lattice, at 510 eV (570 for vdW-DF2). The free adsorbate is in a box, at Γ with 0.01 eV of smearing, relaxed from a conformer that the learned potential OrbMol chose. The DFT code's cutoffs are the middle of a smooth edge, and its single points have its search for lower electronic states. The slab's runs have no spin.", "slab": "The slab was cut from the bulk crystal, with 4 atomic layers. The lowest 2 are held at the bulk's places. Its cell has 64 Cu, and one adsorbate on one side, which is 1.14 per nm².", "search": "The learned potential PET-MAD with D3 and another learned potential proposed poses from 240 starts and 48 further moves. DFT took a few steps in 10 trials, and went on to relax 3. The search was for the whole molecule, and didn't look for its reactions, whose products may lie much lower. Starts were put in contact, so a barrier may lie between the gas and a structure here.", "known_errors": "Against 16 measured energies of NH₃ and small organic molecules on Cu, Ag, Au and Pt, r²SCAN+rVV10 failed our check. It missed them by 0.22 eV on average (31% of their mean), always binding too strongly, and changes between like cases by 0.22 eV (42%). The other methods' errors in the energies were 11% in rev-vdW-DF2, 34% in vdW-DF2 and 55% in RPBE (4 cases). Against the RPA on its own structures, on Cu, Ru, Mo and TiN, r²SCAN+rVV10 bound molecules more strongly by 0.42 eV on average (44%, in 38 cases), and atoms and radicals by 0.45 eV (12%, in 17). rev-vdW-DF2 did so by 21% and 13%. In 70 random cases, two searches that were at least as thorough as this one differed by over 0.05 eV in five (by up to 1.2 eV, or about 50%), and in a sixth only one of them found a minimum with the molecule whole. So a lower structure is missed in a few per cent or more. In 25 cases, 1.3 to 2 times the area moved the energy by 0.02 eV on average (1%), and 0.19 at most. On ten metallic faces two more held layers moved CO's and O's energies by 0.06 eV on average (2%), and by 0.13 at most.", "adsorption_energy_eV": {"r²SCAN+rVV10": -1.27, "rev-vdW-DF2": -1.01, "vdW-DF2": -0.65}, "agreement": "The 3 functionals agree on the sign. They span 0.62 eV, or 49% of r²SCAN+rVV10's value.", "log10_of_the_desorption_rate_per_s": {"about": "Only an estimate, which takes the binding energy for the barrier. Its prefactor of 1e16 per second is assumed, and could be off by two or three powers of ten. Each 0.1 eV of error in the energy is about another, and r²SCAN+rVV10 mostly binds too strongly, so the true rate is probably higher, and may lie outside the range. A reaction may come first.", "150 °C": {"r²SCAN+rVV10": 1, "range_over_the_functionals": [1, 8]}, "300 °C": {"r²SCAN+rVV10": 5, "range_over_the_functionals": [5, 10]}}, "in_r²SCAN+rVV10": {"geometry": {"about": "A bond here is a distance within 0.4 Å of the sum of two covalent radii, or 0.3 Å with H.", "binding": "Its S is bonded to 2 Cu of the surface.", "bonds_to_the_surface": {"adsorbate S (which had bonds to 2 C) to surface Cu": {"ang": [2.29, 2.29], "bond_index_ICOBI": [0.2, 0.2]}}, "height_of_its_lowest_S_over_the_outermost_Cu_ang": 1.97, "its_most_changed_bonds_free_and_adsorbed_ang": {"S–C": [[1.814, 1.834], [1.814, 1.833]]}, "angles_free_and_adsorbed_deg": {"at its bonded S": [[101.9], [101.6]]}, "largest_move_in_the_slab_but_for_H_ang": {"Cu": 0.1}, "shortest_distance_to_its_periodic_images_ang": 4.19}, "parts_of_the_energy_eV": {"straining_the_slab": 0.09, "straining_the_adsorbate": 0.05, "between_its_periodic_images_without_the_slab": 0.0, "joining_the_two_in_those_shapes": -1.41}, "rVV10's_term_within_the_whole_eV": -0.5, "bader_charges_e": {"net_on_the_adsorbate's_atoms": 0.04, "at_its_closest_bonds_before_and_after": {"adsorbate S (which had bonds to 2 C)": [-0.04, -0.13], "surface Cu": [-0.03, 0.09]}}, "dipole_of_the_free_adsorbate_debye": 1.72, "work_function_clean_and_covered_eV": [4.93, 3.35], "d_band_centre_of_the_clean_site_from_the_fermi_level_eV": {"Cu": -2.6}, "other_relaxed_structures": [{"binding": "Its S is bonded to 1 Cu of the surface.", "closest_bonds": ["adsorbate S (which had bonds to 2 C) to surface Cu, 2.29 Å"], "energy_from_the_same_zero_eV": -1.2}], "structure": {"about": "In Å, from the slab's nearest atom, with z along the outward normal.", "cell_ang": [[10.07, 0.0, 0.0], [-5.035, 8.721, 0.0], [0.0, 0.0, 27.0]], "adsorbate": ["C -1.35 -1.02 3.53", "C -1.83 0.33 3.05", "S -0.64 1.12 1.89", "C 0.56 1.88 3.04", "C 0.10 3.22 3.56", "H -2.09 -1.45 4.20", "H -0.40 -0.95 4.07", "H -1.21 -1.70 2.69", "H -2.75 0.25 2.47", "H -1.99 1.05 3.85", "H 1.48 1.96 2.46", "H 0.73 1.15 3.84", "H -0.84 3.15 4.11", "H 0.85 3.64 4.23", "H -0.05 3.92 2.73"], "nearest_atoms_of_the_slab": ["Cu 0.00 0.00 0.00", "Cu -1.30 2.26 0.00", "Cu 1.28 2.25 -0.14", "Cu -2.59 0.01 -0.14", "Cu -1.29 -2.16 -0.10", "Cu -0.02 4.42 -0.09", "Cu 2.52 0.04 -0.09", "Cu -3.82 2.22 -0.09", "Cu 3.76 2.22 -0.08", "Cu -5.06 0.04 -0.08", "Cu -3.80 -2.15 -0.08", "Cu 2.50 4.40 -0.08", "Cu 1.25 -2.16 -0.08", "Cu -2.55 4.42 -0.08"]}}, "as_the_other_functionals_relaxed_it": {"rev-vdW-DF2": {"lattice_longer_by_percent": 1.3, "bond_from_its_S_to_Cu_ang": 2.33}, "vdW-DF2": {"lattice_longer_by_percent": 5.4, "binding": "Its S is bonded to 1 Cu of the surface.", "bond_from_its_S_to_Cu_ang": 2.52}}, "orbital_levels_from_the_vacuum_eV": {"about": "An empty level within 1.2 eV of the vacuum is left out.", "r²SCAN+rVV10": {"free_adsorbate": {"highest_filled": -5.23}}}, "runs_below": "They are those on the slab with its adsorbate, and any that ran out of memory. The references' had like inputs, and are left out with their warnings. The first steps were stopped after six on purpose, which the DFT code can call a failure.", "run_times": ["relaxations with a learned potential, and not DFT (79 atoms): 21 s on one shared H100.", "search for poses with the learned potential PET-MAD-S 1.6.0 and D3 (79 atoms): 1,236 s on 16 vCPUs (AMD EPYC).", "r²SCAN+rVV10 first steps from several poses in the DFT code, 3 runs (79 atoms): 472 to 935 s each on 8 vCPUs (AMD EPYC).", "r²SCAN+rVV10 relaxation, 3 runs (79 atoms): 102 to 684 s each on 8 vCPUs (AMD EPYC).", "r²SCAN+rVV10 single point, 2 runs (79 atoms): 323 to 551 s each on 16 vCPUs (AMD EPYC).", "rev-vdW-DF2 relaxation (79 atoms): 469 s on 8 vCPUs (AMD EPYC).", "rev-vdW-DF2 single point (79 atoms): 119 s on 16 vCPUs (AMD EPYC).", "vdW-DF2 relaxation (79 atoms): 1,194 s on 8 vCPUs (AMD EPYC).", "vdW-DF2 single point (79 atoms): 79 s on 16 vCPUs (AMD EPYC)."]}